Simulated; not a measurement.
{"formula": "Ba2Ir3PdSb4", "space_group": "P-4m2", "property": "surface energy and work function", "of": {"face": "(1 0 1)", "terminations": ["half a plane of Ba, with PdSb at 1.08 Å beneath it as cut", "half a plane of Ba, with IrSb at 1.08 Å beneath it as cut"]}, "method": {"name": "r²SCAN on a slab", "program": "dft", "known_error": "In our r²SCAN tests, work functions were 0.2 eV too low on average and up to 0.7 (37 faces of 16 crystals), and five elements' mean surface energies within 21% of measurement; compounds' are untested."}, "notes": ["The surface stress is rough: in our test on one face of a metal, it went from 0.8 to 1.9 N/m with the mesh and the thickness.", "The cut leaves half of one plane on each side, and a face that ends in a whole plane can have very different values.", "The cut breaks 14.7 Ba–Sb (3.53 to 3.59 Å), 12.9 Ba–Ir (3.52 to 3.84 Å), 5.5 Ir–Sb (2.67 to 2.71 Å), 3.7 Ba–Pd (3.52 Å) and 1.8 Pd–Sb (2.71 Å) bonds per nm², for the two new faces together.", "The slab's two sides differ, so its energy and stress are their means, and any pair of numbers is in the order of the terminations.", "The slab is bare and stoichiometric. A learned potential (PET-OMat) chose its cut and starting positions, from which r²SCAN relaxed it, with its middle held. A reconstruction may have been missed, and no other thickness was tried.", "The values leave out spin–orbit coupling."], "values": {"mean_surface_energy_J_per_m2": 0.83, "work_function_eV": [2.57, 2.6], "mean_tensile_surface_stress_averaged_over_directions_N_per_m": 1.3, "outer_atoms_move_out_from_slab_middle_A": [{"Ba": {"least": -0.23, "greatest": -0.12}}, {"Ba": -0.13}]}, "structure": {"cell": {"a": 4.738, "c": 10.439}, "sites": [["Ba", "2g", 0, 0.5, 0.2494], ["Ir", "1a", 0, 0, 0], ["Ir", "2g", 0, 0.5, 0.6174], ["Pd", "1b", 0.5, 0.5, 0], ["Sb", "1c", 0.5, 0.5, 0.5], ["Sb", "1d", 0, 0, 0.5], ["Sb", "2g", 0, 0.5, 0.8734]], "relaxed_in": "r²SCAN", "starting_structure": "a calculated one from the Alexandria database", "slab": {"atoms": 60, "thickness_A": 12.9, "surface_cell": {"a": 9.48, "b": 11.46, "gamma": 90.0}}}, "ground_state": {"method": "r²SCAN", "program": "dft", "energy_above_hull_meV_per_atom": 27, "magnetic_order": "none"}, "notes_on_the_results": {"notes": ["Another cut of this face gives 0.87 J/m², as the mean of its two sides."]}, "run_times": {"this_property": ["The learned potential PET-OMat, first guess at the structure, which DFT may not use (10 atoms): 11 s on 4 vCPUs (AMD EPYC).", "The learned potential PET-OMat, screening and relaxations of candidate slabs, 3 runs (at most 112 atoms): from 73 s (1 face) to 4.5 min (13 faces) on 16 vCPUs, summing to 7.2 min.", "r²SCAN relaxation in a fixed cell, 5 runs (cell with vacuum): from 70 s (20 atoms, 64 k-points, 4 steps) to 6.0 min (60 atoms, 16 k-points, 6 steps) on 16 vCPUs (Intel Xeon), summing to 13 min.", "r²SCAN single point, 10 runs: from 22 s (10 atoms, 1,008 k-points) to 5.3 min (60 atoms, 30 k-points, cell with vacuum) on 16 vCPUs (Intel Xeon), summing to 19 min.", "Together these used 10 vCPU-hours.", "These runs were for 5 cuts of its faces together."]}}